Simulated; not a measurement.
{"formula": "Na3GaAs2", "space_group": "Ibam", "property": "band gap", "method": {"name": "HSE06, without phonons or spin–orbit coupling, but for the values that name the coupling", "program": "dft", "known_error": "In our tests on 150 semiconductors to which it gave 1 to 4 eV, HSE06 missed the measured gap by 0.3 eV on average, and was up to about 1 eV too narrow in ionic ones."}, "notes": ["In our tests on 16 gaps under 4 eV, HSE06 with the coupling was 0.2 eV narrower than measured on average, and it can be 1 eV narrower in an ionic crystal."], "structure": {"cell": {"a": 6.673, "b": 13.522, "c": 6.302}, "sites": [["Na", "4a", 0, 0, 0.25], ["Na", "8j", 0.2069, 0.3168, 0], ["Ga", "4b", 0.5, 0, 0.25], ["As", "8j", 0.2045, 0.6056, 0]], "relaxed_in": "r²SCAN+rVV10", "starting_structure": "a calculated one, made by putting other elements into a structure from the Materials Project or the Crystallography Open Database and relaxing it with the learned potential PET-OMat"}, "values": {"band_gap_eV": 1.47, "gap_type": "direct", "valence_top_at": "Γ", "conduction_bottom_at": "Γ", "least_direct_gap_eV": 1.47, "band_gap_with_spin_orbit_eV": 1.4}, "ground_state": {"method": "r²SCAN+rVV10", "program": "dft", "energy_above_hull_meV_per_atom": 3, "band_gap_eV": 1.2, "magnetic_order": "none"}, "notes_on_the_results": {"notes": ["The gap with spin–orbit coupling is HSE06's, less the 0.07 eV that the coupling takes from the gap in r²SCAN on this structure."]}, "run_times": {"this_property": ["HSE06 single point with band energies (12 atoms, 48 k-points, bands at 6 k-points): 42 s on 16 vCPUs (Intel Xeon).", "r²SCAN single point, 2 runs (12 atoms): 8 s (32 k-points) and 14 s (128 k-points) on 4 vCPUs (Intel Xeon).", "r²SCAN single point with band energies, 4 runs (12 atoms, 32 k-points): from 11 s (bands at 26 k-points) to 29 s (bands at 61 k-points) on 4 vCPUs (Intel Xeon), summing to 73 s.", "r²SCAN+SOC single point with band energies (12 atoms, 32 k-points, with a search for the band edges over many further k-points): 18 s on 16 vCPUs (Intel Xeon).", "Together these used 22 vCPU-minutes.", "Of these, the runs added for a study of the band edges with spin–orbit coupling (methods run: r²SCAN, r²SCAN+SOC) used 11 vCPU-minutes.", "A calculation may also rest on runs that weren't added for it."]}}